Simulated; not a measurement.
{"formula": "K2Cu(C2O4)2·4H2O", "space_group": "P2_1/c", "property": "band gap", "method": {"name": "HSE06, without phonons or spin–orbit coupling", "program": "dft", "known_error": "In our tests on nine magnetic oxides of copper, HSE06's gap was always wider than the measured one, by 1.4 eV on average."}, "notes": ["The least direct gap is taken within one spin.", "Excitations within a partly filled d shell can absorb light far below this gap.", "Coordinates of k are in the reciprocal axes of the conventional cell.", "The remaining notes are on the crystal's structure and ground state.", "r²SCAN binds monovalent Cu in oxides too weakly against divalent Cu and the metal, by about 0.1 eV for each Cu atom in our test against measurement. So it makes Cu₂O unstable against CuO and Cu, though the real one is stable.", "r²SCAN+rVV10 can choose the wrong magnetic order, or give one to a crystal that really has none."], "caution": "The crystal's structure or ground state is in some doubt; see the notes after the results.", "structure": {"cell": {"a": 3.62, "b": 14.582, "c": 11.067, "beta": 105.61}, "sites": [["K", "4e", 0.2548, 0.1361, 0.5114], ["Cu", "2a", 0, 0, 0], ["H", "4e", 0.1768, 0.7125, 0.3379], ["H", "4e", 0.3562, 0.6814, 0.4723], ["H", "4e", 0.4697, 0.1289, 0.2588], ["H", "4e", 0.4733, 0.7321, 0.2007], ["C", "4e", 0.0558, 0.523, 0.7474], ["C", "4e", 0.2208, 0.0977, 0.8243], ["O", "4e", 0.139, 0.5196, 0.8625], ["O", "4e", 0.1798, 0.0319, 0.1761], ["O", "4e", 0.1913, 0.7289, 0.4242], ["O", "4e", 0.2978, 0.0926, 0.9444], ["O", "4e", 0.3562, 0.1547, 0.7663], ["O", "4e", 0.3477, 0.6722, 0.1902]], "relaxed_in": "r²SCAN+rVV10", "starting_structure": "a calculated one from the Materials Project"}, "values": {"band_gap_eV": 4.25, "gap_type": "between opposite spins", "valence_top_at": "Γ", "conduction_bottom_at": "Γ", "least_direct_gap_eV": 4.57, "least_direct_gap_at": "zone-boundary point k = (0.5, 0, 0)", "sizes_of_the_largest_moments_within_atomic_spheres_μB": {"Cu": 0.75}}, "ground_state": {"method": "r²SCAN+rVV10", "program": "dft", "energy_above_hull_meV_per_atom": 51, "band_gap_eV": 1.9, "magnetic_order": "ferromagnetic", "kind_of_order_is_decided_in_this_method": false}, "notes_on_the_results": {"notes": ["The valence top is in the majority spin, and the conduction bottom in the other.", "The remaining notes are on the crystal's structure and ground state.", "The magnetic order is undecided, since the lowest states are too close to rank with confidence."]}, "run_times": {"this_property": ["HSE06 single point with band energies (54 atoms, 12 k-points, bands at 6 k-points, spin-polarised): 64 s on 32 vCPUs (AMD EPYC)."]}}